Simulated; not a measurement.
{"formula": "Rb2PtI6", "space_group": "Fm-3m", "property": "Seebeck coefficient against doping and temperature", "of": {"carriers": "holes"}, "method": {"name": "Boltzmann equation at a constant relaxation time, on HSE06's bands with spin–orbit coupling", "program": "The DFT code and BoltzTraP2 26.3.1", "known_error": "In our tests on 16 doped crystals with gaps under 1 eV in r²SCAN, it missed 66 measured coefficients by 20 μV/K in the median, and nine in ten by under 70. Our tests had bands that were fitted to HSE06's levels at fewer k-points."}, "notes": ["Each mass is that of one parabolic band with as many holes and the same conductivity or Seebeck coefficient. Those are of the holes alone, and count the undoped crystal's own among them.", "While one sign of carrier conducts, the coefficient depends on how the relaxation time changes with energy, and not on its length. The second set of values has scattering in proportion to the density of states, which in doped crystals missed measurements by more, nearly always falling short, and sometimes had the wrong sign.", "Doping only moves the Fermi level in the static crystal's bands, which is crude at 10²¹ per cm³. Phonon drag and polarons are left out, and whether the crystal can be so doped or so heated isn't calculated."], "caution": "Some of these results are doubtful; see the notes after them.", "structure": {"cell": {"a": 11.178}, "sites": [["Rb", "8c", 0.25, 0.25, 0.25], ["Pt", "4a", 0, 0, 0], ["I", "24e", 0.2403, 0, 0]], "relaxed_in": "r²SCAN+rVV10", "starting_structure": "a measured one from the Crystallography Open Database"}, "values": {"net_doping_per_cm3": [1e+18, 1e+19, 1e+20, 1e+21], "seebeck_coefficient_microvolt_per_K": {"300 K": [570, 373, 190, 91], "600 K": [697, 501, 309, 151], "900 K": [95, 546, 368, 185]}, "seebeck_coefficient_with_scattering_by_density_of_states_microvolt_per_K": {"300 K": [506, 309, 123, 22], "600 K": [597, 406, 214, 72], "900 K": [-426, 381, 281, 118]}, "conductivity_over_relaxation_time_1e18_per_ohm_m_s": {"300 K": [0.026, 0.26, 2.5, 19], "600 K": [0.021, 0.21, 2.1, 18], "900 K": [0.041, 0.18, 1.8, 16]}, "undoped_seebeck_coefficient_microvolt_per_K": {"600 K": -468, "900 K": -336}, "undoped_seebeck_coefficient_with_scattering_by_density_of_states_microvolt_per_K": {"600 K": -753, "900 K": -527}, "undoped_conductivity_over_relaxation_time_1e18_per_ohm_m_s": {"600 K": 0.0014, "900 K": 0.051}, "undoped_carriers_of_each_sign_per_cm3": {"600 K": 1.5e+16, "900 K": 5.9e+17}, "fermi_level_below_the_valence_band_top_eV": {"300 K": [-0.11, -0.04, 0.03, 0.15], "600 K": [-0.28, -0.16, -0.04, 0.12], "900 K": [-0.47, -0.3, -0.12, 0.08]}, "conductivity_mass_in_electron_masses": {"300 K": [1.1, 1.1, 1.1, 1.5], "600 K": [1.3, 1.3, 1.4, 1.6], "900 K": [1.6, 1.6, 1.6, 1.7]}, "seebeck_mass_in_electron_masses": {"300 K": [1.8, 1.8, 1.9, 3.2], "600 K": [2.5, 2.5, 2.5, 3.1], "900 K": [2.7, 2.7, 2.7, 2.8]}, "highest_power_factor_over_relaxation_time_1e10_W_per_m_K2_s": {"300 K": 16, "600 K": 41, "900 K": 56}, "doping_at_that_power_factor_per_cm3": {"300 K": 1e+21, "600 K": 1e+21, "900 K": 1e+21}, "seebeck_coefficient_at_that_power_factor_microvolt_per_K": {"300 K": 91, "600 K": 151, "900 K": 185}, "with_a_coefficient_of_at_least_100_microvolt_per_K": {"highest_power_factor_over_relaxation_time_1e10_W_per_m_K2_s": {"300 K": 14}, "doping_at_that_power_factor_per_cm3": {"300 K": 7e+20}, "seebeck_coefficient_at_that_power_factor_microvolt_per_K": {"300 K": 101}}, "gap_of_these_bands_eV": 0.91}, "ground_state": {"method": "r²SCAN+rVV10", "program": "dft", "energy_above_hull_meV_per_atom": 0, "magnetic_order": "none"}, "notes_on_the_results": {"notes": ["HSE06's levels were calculated at every k-point. A rough fit to them, from r²SCAN's bands, served only to choose the first of those k-points.", "The bands have a gap of 0.91 eV, against a gap of 0.40 eV in r²SCAN with spin–orbit coupling.", "Within 0.3 eV of their top, the valence bands have maxima at Γ (one valley, shared by 2 bands) and at Γ (one valley, shared by 2 bands, 0.10 eV lower).", "The sums count the calculated bands' states within 1.2 eV of the band edges, with BoltzTraP2's limit on the Fermi function's argument (fd._FD_XMAX) set to 60. For the second set, our script finds the mean squared velocity at each energy in bins of 0.005 meV, on up to eight randomly shifted k-meshes.", "BoltzTraP2 interpolated the bands from 61 k-points that symmetry leaves distinct, and misses further points near the edges by about 2 meV. As a check, the sums were repeated with those further points in the interpolation, with other random shifts. That changes the given tables of Seebeck coefficients and conductivities by 5% or less, with a coefficient's size taken as at least 86 μV/K and at most 500.", "The undoped crystal's own electrons and holes change the coefficient by 10 μV/K or more up to 10¹⁹ per cm³ at 900 K, and the second set's often at heavier doping and lower temperature too. Those values hang on the gap, and on giving electrons and holes the same relaxation time.", "The undoped values hang on the gap, and the coefficient above all on the assumption that electrons and holes have the same relaxation time. At 600 K they hold only for a perfect crystal, since a real one's defects can outnumber so few carriers. At 300 K so few carriers cross the gap that they aren't given.", "The highest power factor is sought among the dopings of 10¹⁷ to 10²¹ per cm³ that give the coefficient the carriers' own sign, and leave the Fermi level within 0.5 eV of the gap. At 300, 600 and 900 K it is still rising at one of those limits. At 300 K its coefficient is under 100 μV/K in size, so the carriers' own conduction of heat would leave a poor thermoelectric.", "The remaining notes are on the crystal's structure and ground state.", "An estimate puts this formula's other structure higher. It rests on a stored DFT result in the DFT code's r²SCAN, shifted by a fit to the scale of the DFT code's r²SCAN+rVV10. Only the shift depends on a structure that a learned potential relaxed.", "In r²SCAN+rVV10, a gap as narrow as this crystal's is often half the real one, or less."]}, "run_times": {"this_property": ["r²SCAN single point, 2 runs (9 atoms): 5 s (3×3×3 k-mesh) and 8 s (5×5×5 k-mesh) on 4 vCPUs (AMD EPYC).", "r²SCAN single point with band energies, 3 runs (9 atoms, 4×4×4 k-mesh): from 10 s (bands at 11 k-points) to 14 s (bands at 12 k-points) on 4 vCPUs (AMD EPYC), summing to 37 s.", "r²SCAN+SOC single point with band energies, 3 runs (9 atoms, 4×4×4 k-mesh): from 6 s (bands at 10 k-points) to 25 s (bands at 57 k-points) on 16 vCPUs, summing to 40 s.", "r²SCAN+SOC single point with band energies (9 atoms, 4×4×4 k-mesh, bands at 3 k-points): 15 s on 4 vCPUs (Intel Xeon).", "Gaussian-process model of a hybrid's correction to the bands, 4 runs: 1 to 2 s each on 4 vCPUs (AMD EPYC), summing to 6 s.", "HSE06+SOC single point with band energies, 4 runs (9 atoms, 16 k-points, light settings): from 64 s (bands at 12 k-points) to 99 s (bands at 9 k-points) on 32 vCPUs (Intel Xeon), summing to 5.7 min.", "HSE06+SOC single point with band energies, 3 runs (9 atoms, 16 k-points, light settings): from 3.0 min (bands at 5 k-points) to 8.5 min (bands at 44 k-points) on 32 vCPUs (Intel Xeon), summing to 18 min.", "BoltzTraP2, band interpolation and Boltzmann transport, 2 runs (9 atoms, 8 bands): 7 s (61 irreducible k-points) and 7 s (93 irreducible k-points) on 4 vCPUs (AMD EPYC).", "BoltzTraP2, band interpolation and search for valleys (9 atoms, 8 bands, 61 irreducible k-points): 2 s on 4 vCPUs (AMD EPYC).", "Together these used 13 vCPU-hours."]}}